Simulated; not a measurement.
{"formula": "La4GaN2", "space_group": "Cmcm", "property": "electric field gradients and quadrupole couplings", "method": {"name": "r²SCAN", "program": "dft", "known_error": "In our tests on 74 crystals, none a known magnet or with a U, 83 quadrupole couplings lay typically 10% from the measured ones, but small ones can be far off, and in four salts with nearly degenerate d orbitals Fe's Mössbauer splittings were mostly 1.6 to 3 times too large."}, "notes": ["The gradients are for atoms at rest. Vzz is the tensor's principal value of largest size. A coupling is the size of eQVzz/h, for the isotope's tabulated quadrupole moment Q (Stone, IAEA, INDC(NDS)-0833, 2021). A site's number counts its element's sites in the structure's order.", "At La1, La2, La3 and N, a coarser mesh of k-points may change the gradient by up to a quarter, or by 0.04 × 10²¹ V/m² where it is small.", "The gradients are those of the magnetic state, whose order, uneven filling of the orbitals or slight distortion can give a site a gradient or an asymmetry that the structure's symmetry forbids. Where it makes a site's atoms differ, the largest is given. An NQR line leaves out the hyperfine field of that order, which would split it."], "values": {"sites": {"La1": {"Vzz_1e21_V_per_m2": 13.8, "asymmetry": 0.12, "isotope": "139La", "quadrupole_coupling_size_MHz": 68.7, "highest_NQR_line_MHz": 14.7}, "La2": {"Vzz_1e21_V_per_m2": -15.9, "asymmetry": 0.58, "isotope": "139La", "quadrupole_coupling_size_MHz": 79.3, "highest_NQR_line_MHz": 16.4}, "La3": {"Vzz_1e21_V_per_m2": 10.2, "asymmetry": 0.28, "isotope": "139La", "quadrupole_coupling_size_MHz": 50.8, "highest_NQR_line_MHz": 10.8}, "Ga": {"Vzz_1e21_V_per_m2": 5.15, "asymmetry": 0.6, "Vzz_axis": "along a", "isotope": "69Ga", "quadrupole_coupling_size_MHz": 21.3, "highest_NQR_line_MHz": 11.3}, "N": {"Vzz_1e21_V_per_m2": 0.35, "asymmetry": 0.77, "isotope": "14N", "quadrupole_coupling_size_MHz": 0.171, "highest_NQR_line_MHz": 0.161}}}, "structure": {"cell": {"a": 3.851, "b": 12.806, "c": 13.51}, "sites": [["La", "4a", 0, 0, 0], ["La", "4c", 0, 0.4239, 0.25], ["La", "8f", 0, 0.262, 0.6061], ["Ga", "4c", 0, 0.1081, 0.25], ["N", "8f", 0, 0.3619, 0.054]], "relaxed_in": "r²SCAN", "starting_structure": "a calculated one from the Alexandria database"}, "ground_state": {"method": "r²SCAN", "program": "dft", "energy_above_hull_meV_per_atom": 85, "magnetic_order": "antiferromagnetic"}, "notes_on_the_results": {"notes": ["By Löwdin's projections, Ga's p orbital along the axis of Vzz holds 0.71 electrons, and the two across it 0.86 each on average. These counts move charge from anions to cations, so they compare only between sites with like neighbours, and to about 0.03 electron. In our tests an imbalance of under 0.2 electron followed the gradient poorly.", "The remaining notes are on the crystal's structure and ground state.", "Each spin is spread over several atoms or lies between them. The spin density's absolute value adds up to 0.80 μB per formula unit, and the moments within atomic spheres, without their signs, to 0.11. The state that counts as parallel spins has a net moment of 0.90 μB per formula unit. DFT often gives a metal weak moments that the real one lacks, so this one's may not be real.", "Another opposed order of its spins, which wasn't relaxed, may lie as low, and would have somewhat different moments and bands."]}, "run_times": {"this_property": ["r²SCAN single point with electric field gradients, 4 runs (28 atoms, spin-polarised): from 2.6 min (90 k-points) to 24 min (168 k-points) on 16 vCPUs (Intel Xeon), summing to 50 min.", "r²SCAN single point (28 atoms, 160 k-points, spin-polarised): 11 min on 16 vCPUs (Intel Xeon).", "r²SCAN single point (28 atoms, 160 k-points, spin-polarised): 28 min on 32 vCPUs (Intel Xeon).", "Together these used 31 vCPU-hours."]}}